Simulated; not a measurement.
{"material": "amorphous Ge₁₃As₇Se₅₁.₂Te₂₈.₈", "family": "chalcogenide glasses", "design": {"Ge": 13, "As": 7, "Sb": 0, "Si": 0, "Ga": 0, "chalcogens": {"Se": 64, "Te": 36}}, "nominal_atomic_percent": {"Ge": 13, "As": 7, "Se": 51.2, "Te": 28.8}, "method": "A learned potential (a NEP fitted to r²SCAN-D3) cooled 16 melts of about 400 atoms from 1400 K at 0.5 K/ps in LAMMPS. The melts were cooled under 0.1 GPa, which was then released. The densities and neighbours are the potential's, at 300 K, over the 16 that stayed amorphous. The mean coordination counts an atom's neighbours, which lie within 1.18 times the sum of the covalent radii. The neighbours are counted in the same way. The rest are means over small cells, which the potential quenched faster. r²SCAN-D3 in the DFT code relaxed the atoms without spin, in a cell whose volume the potential had set, and HSE06 was run on the result. A gap lies between a cell's highest filled and lowest empty levels at Γ. The gap without tail states leaves about four orbitals per hundred atoms out of each band. The formation energy is from the elements' crystals, with no correction. The quench is many orders of magnitude faster than any real melt's, and the glass has no hydrogen or pores, so a deposited film may be denser or lighter. This composition may crystallise or unmix when it is really melted. In tests r²SCAN-D3 lowered the potential's resting cells by 20 to 75 meV/atom, so the potential's structures are approximate.", "check_against_measurements": {"summary": "This method's density was compared with 44 bulk chalcogenide glasses. It was 5% low on average and 12% low at worst, and a change between any two was off by 4.4% (root mean square). Between like glasses of one series it did no better than keeping the volume of an atom constant. The error follows the composition, for a reason that is unchecked. Ge–As–Se glasses with at most 25% Ge and at least 60% Se were 6 to 10% too light and GeS₂ 12%, while selenides with 33 to 40% Ge were within 2%, glasses with Ga within about 3%, and tellurides 0 to 5% too light. The number density is the same quantity over the known mean mass, so it has the same errors. No deposited film was compared, and nor was any gap, formation energy or coordination number.", "properties": {"density": {"bar": "met", "least_change_taken_as_resolved": "13%"}, "number density": {"bar": "met", "least_change_taken_as_resolved": "13%"}}}, "density_g_per_cm3": {"mean": 4.605, "standard_error": 0.007}, "atoms_per_nm3": {"mean": 30.187, "standard_error": 0.046}, "mean_coordination": {"mean": 2.368, "standard_error": 0.004}, "formation_energy_ev_per_atom": {"mean": -0.028, "standard_error": 0.005}, "r2scan_gap_ev": {"mean": 0.757, "standard_error": 0.115}, "r2scan_gap_without_tail_states_ev": {"mean": 1.345, "standard_error": 0.034}, "hse06_gap_ev": {"mean": 1.128, "standard_error": 0.152}, "hse06_gap_without_tail_states_ev": {"mean": 1.825, "standard_error": 0.036}, "each_glass_density_g_per_cm3": [4.578, 4.591, 4.601, 4.619, 4.554, 4.598, 4.639, 4.644, 4.613, 4.652, 4.603, 4.603, 4.633, 4.589, 4.599, 4.562], "neighbours": {"As": {"As": {"number": 0.009, "distance_angstrom": 2.5}, "Ge": {"number": 0.029, "distance_angstrom": 2.496}, "Se": {"number": 2.65, "distance_angstrom": 2.438}, "Te": {"number": 0.324, "distance_angstrom": 2.692}}, "Ge": {"As": {"number": 0.016, "distance_angstrom": 2.496}, "Ge": {"number": 0.002, "distance_angstrom": 2.501}, "Se": {"number": 3.724, "distance_angstrom": 2.389}, "Te": {"number": 0.258, "distance_angstrom": 2.62}}, "Se": {"As": {"number": 0.362, "distance_angstrom": 2.438}, "Ge": {"number": 0.946, "distance_angstrom": 2.389}, "Se": {"number": 0.186, "distance_angstrom": 2.372}, "Te": {"number": 0.513, "distance_angstrom": 2.589}}, "Te": {"As": {"number": 0.079, "distance_angstrom": 2.692}, "Ge": {"number": 0.117, "distance_angstrom": 2.62}, "Se": {"number": 0.912, "distance_angstrom": 2.589}, "Te": {"number": 1.01, "distance_angstrom": 2.823}}}, "small_cells": {"asked": 6, "relaxed": 6, "with_hse06": 6, "whose_relaxation_ended_early": 0, "with_crystalline_order": 0}, "run_times": ["a learned potential's quench at 0.5 K/ps in LAMMPS, 4 melts to a run, 4 runs (399 to 400 atoms): 5,298 to 5,511 s each on 4 vCPUs (AMD EPYC).", "a learned potential's quench of 6 small cells in LAMMPS (80 atoms): 155 s on 4 vCPUs (Intel Xeon).", "r²SCAN-D3 relaxation, 6 runs (79 to 81 atoms): 175 to 844 s each on 16 vCPUs (AMD EPYC).", "r²SCAN-D3 single point, 6 runs (79 to 81 atoms): 11 to 38 s each on 16 vCPUs (AMD EPYC, Intel Xeon).", "HSE06 single point, 6 runs (79 to 81 atoms): 38 to 99 s each on 16 vCPUs (AMD EPYC, Intel Xeon)."]}